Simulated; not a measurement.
{"formula": "EuYbH2I2", "space_group": "P4mm", "property": "effective masses", "method": {"name": "r²SCAN+rVV10 without spin–orbit coupling or phonons, as the bare bands' conductivity masses, averaged over each edge's carriers at 300 K", "program": "The DFT code and BoltzTraP2 26.3.1", "known_error": "We have no test on magnets or on bands as narrow as its holes', whose masses depend strongly on the functional, and whose real carriers often hop as small polarons."}, "notes": ["A carrier's mass is the harmonic mean over directions.", "The distance to the next band is the least at one k-point, among the states within 0.1 eV of the edge.", "A density-of-states mass is that of one band with both spins which would hold as many carriers.", "The moments are held in their order, which a real crystal may have lost at 300 K. Another order, even of nearly the same energy, can halve or double a heavy mass.", "Values are capped at 50 mₑ. A heavier mass is only rough, and the interpolation's noise can make it far too light.", "Coordinates of k are in the reciprocal axes of the conventional cell.", "The remaining notes are on the crystal's structure and ground state.", "r²SCAN can make the volume of a compound of divalent Eu 5% too small. r²SCAN binds trivalent Yb too weakly, by about 0.6 eV for each Yb atom beyond its usual error, and divalent YbCl₂ by 0.4, in our tests against measurement.", "r²SCAN puts europium's and ytterbium's filled 4f states too high, so the real gap may be much wider than r²SCAN's.", "With spin–orbit coupling a gap in r²SCAN+rVV10 is usually too narrow, so it needn't be nearer the real one than the gap without.", "r²SCAN+rVV10 can choose the wrong magnetic order, or give one to a crystal that really has none."], "caution": "Some of these results are doubtful; see the notes after them.", "values": {"electron_mass_mₑ": 0.39, "electron_masses_by_direction_mₑ": {"in the ab plane": 0.39, "along c": 0.38}, "electron_density_of_states_mass_mₑ": 0.24, "effective_density_of_conduction_states_at_300_K_per_cm3": 2.9e+18, "conduction_bottom_at": "M", "distance_to_the_next_conduction_band_of_its_spin_eV": 0.98, "distance_to_the_conduction_bottom_of_the_other_spin_eV": 0.13, "hole_mass_mₑ": "over 50", "hole_masses_by_direction_mₑ": {"in the ab plane": "over 50", "along c": "over 50"}, "hole_density_of_states_mass_mₑ": "over 50", "valence_top_at": "near k = (0.29, 0, 0.5)", "distance_to_the_next_valence_band_of_its_spin_eV": 0.0, "distance_to_the_valence_top_of_the_other_spin_eV": 0.03}, "structure": {"cell": {"a": 4.051, "c": 8.679}, "sites": [["Eu", "1a", 0, 0, 0], ["Yb", "1b", 0.5, 0.5, 0.2841], ["H", "2c", 0.5, 0, 0.1496], ["I", "1a", 0, 0, 0.4588], ["I", "1b", 0.5, 0.5, 0.8149]], "relaxed_in": "r²SCAN+rVV10", "starting_structure": "a calculated one from the Open Quantum Materials Database"}, "ground_state": {"method": "r²SCAN+rVV10", "program": "dft", "energy_above_hull_meV_per_atom": 12, "magnetic_order": "ferromagnetic", "kind_of_order_is_decided_in_this_method": false}, "notes_on_the_results": {"notes": ["Spin–orbit coupling, which is left out, takes much of r²SCAN+rVV10's gap, so the real masses may be far from these, and even several times lighter.", "Holes, whose edge lies at a point near k = (0.29, 0, 0.5): 150 mₑ in the ab plane and 1100 along c, with a harmonic mean of 220. Their density-of-states mass, that of one band with both spins which would hold as many carriers as all their valleys do, is 54 mₑ. At the edge's own wavevector, the next band of its spin lies 0.05 eV lower. Among the states within 0.1 eV of the edge, that vertical distance falls to zero. The other spin's edge lies about 0.03 eV lower.", "HSE06 puts the valence top at Z, so the holes' masses may differ from these.", "The gap of these bands, 0.19 eV, is well under HSE06's, 2.21, so their edges may be other states than the real ones, or have other shapes.", "r²SCAN+rVV10 puts europium's and ytterbium's filled 4f states too high, so the holes here may be theirs where a real crystal's aren't.", "The remaining notes are on the crystal's structure and ground state.", "The magnetic order is undecided, since the lowest states are too close to rank with confidence.", "The gap depends on the order: in r²SCAN+rVV10 and on the same k-points, another state, with opposed spins and no net moment, has a gap that is 0.07 eV wider."]}, "run_times": {"this_property": ["r²SCAN+rVV10 single point with band energies, 5 runs (6 atoms, 400 k-points, spin-polarised): from 10 s (bands at 50 k-points) to 35 s (bands at 320 k-points) on 16 vCPUs (Intel Xeon), summing to 1.8 min.", "r²SCAN+rVV10 single point with band energies (6 atoms, 400 k-points, bands at 23 k-points, spin-polarised): 48 s on 4 vCPUs (Intel Xeon).", "BoltzTraP2, band interpolation and Boltzmann transport (6 atoms, 22 bands, 152 irreducible k-points): 30 s on 4 vCPUs (AMD EPYC).", "Together these used 33 vCPU-minutes."]}}